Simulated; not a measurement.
{"film": "amorphous In–Ga oxide (In:Ga = 2:1)", "defect": "one H in an oxygen vacancy", "method": "Plane-wave PAW DFT in VASP 6.6.1, with the potentials In_d, Ga_d_GW, Zn, O and H, at 450 eV, in a periodic amorphous cell of about 72 metal atoms, made self-consistent at the one k-point (¼, ¼, ¼). Each run begins with a rough one in PBEsol, which in a charged cell gives a BRMIX warning, as it starts from neutral atoms. Every run is a single point at a structure that r²SCAN relaxed in our DFT code, in a cell that a learned potential had quenched. A defect's structure is a minimum from a search about one site. It needn't be the lowest there, nor its charge the stable one. The cell has one defect for about 100 O, and a uniform background cancels any charge. Its O are matched to the perfect film's by the least movement, which also names any vacant site, and a distance from the defect is from the nearest of that site and its H. r²SCAN and LAK are meta-GGAs, and HSE06 is a screened hybrid. A shift is a core electron's binding energy, as XPS sees it, less its element's mean in the perfect cell. An initial-state shift has no hole, and is that of the depth of r²SCAN's 1s level, for the metals too. A shift with the hole comes from the cost in total energy of taking an electron from one atom's O 1s, In 3d, Ga 2p or Zn 2p shell and out of the cell, while the valence electrons relax, without spin, and the atoms and the other core electrons are held. That cost less the 1s level's depth is set against its mean over eight O, or two atoms of that metal, drawn at random from the perfect cell, and the difference is added to the initial-state shift. A defect's cell is aligned with the perfect one on the levels of the half of the atoms that lie furthest from the defect. The atoms described are any hydroxyl's O, the nearest metal to any H on metal and, where electrons are trapped, the nearby metal or pair of metals whose spheres gain most s electrons in r²SCAN. Beside an H, those must also match the metals that hold the electrons in our DFT code. If that leaves no O or no metal, the most changed one is added, which is that within 4 Å whose 1s level the defect moves most, up or down. In, Ga and Zn count as bonded to O within 2.65, 2.35 and 2.5 Å, and to H within 2.45, 2.2 and 2.25, and H to O within 1.3.", "film's_making": "The film is modelled by 8 cubic, periodic and stoichiometric cells of 180 atoms, with no surface and no hydrogen of their own. A learned potential cooled each from a melt, at 10 K/ps from 1,900 to 700 K, at no pressure. r²SCAN relaxed the cells to zero pressure, though a cube keeps a shear stress of about 1 GPa, and aged them: it put a vacancy (neutral, and +2) or a proton at each O, or a hydride beside each metal atom, relaxed, undid that and relaxed again, and kept any form that was over 0.04 eV lower with no O–O or metal–metal bond. A wider search can still find lower ones. A sputtered or ALD film isn't made so, and its structure may differ.", "known_errors": "An initial-state shift can have the wrong sign beside a defect: in our first 450 or so defects, r²SCAN's hole added 0.4 to 1.0 eV at a hydroxyl, and took 0.3 to 1.0 eV from a metal with trapped electrons, 0.2 ± 0.1 from a hydride's metal and 0.1 ± 0.2 from an O beside a vacancy. Beside a charged defect that was alone, with no free carriers, the shifts would be roughly 0.2 eV higher for each positive charge and lower for each negative one, which can be 100% of them, and that isn't added. The few drawn atoms leave the zero of the shifts with a hole unsure by about 0.04 eV, or 8% of a shift of 0.5 eV. In five defects' cells, a cutoff of 600 eV or four k-points moved r²SCAN's shifts by at most 0.01 eV, or 2% of their mean size. Between gases, such shifts were within about 5% of those of PySCF with all electrons, though each metal had only two or three gases. No larger cell was tried, and no second code has repeated a film.", "lab_check": "Against hydroxyls' measured O 1s shifts in eight crystalline hydroxides and oxyhydroxides, r²SCAN's were 14% (0.16 eV) off on average, mostly too small, which passes our bar of 25%. LAK's and HSE06's were 12% off. In amorphous InGaZnO₄, ZnGa₂O₄ and ZnAl₂O₄, seven separations of O 1s from a metal's line, less the same in that metal's own oxide, were 92% (0.23 eV) off in r²SCAN, which misses that bar, though the sources themselves scatter by 0.1 to 0.3 eV. The shifts of metal–metal bonds in GaSe and InSe had the right sign and were 33% too small, but are too few for a test. No shift at a vacancy or a hydride was checked.", "series": "XPS shifts: single H atoms in oxygen vacancies in amorphous In–Ga oxide (In:Ga = 2:1)", "cell": {"name": "cell 6, site 78", "atoms_with_no_defect": "In48 Ga24 O108", "side_Å": 13.28, "film's_density_g/cm³": 6.44}, "charge": "+1", "hydrogen_is": "H on metal", "metals_about_the_vacant_site_in_the_perfect_film": "In4", "atoms_within_4_Å_of_the_defect_or_described_below,_by_their_numbers_in_this_cell,_xyz_in_Å": "the vacant site: 0.34 -0.01 -0.12; H 179: 0.00 0.00 0.00; In 13: -0.85 -0.95 1.47; In 9: -0.99 1.69 -0.22; In 24: 1.51 -2.06 -1.03; O 133: 0.69 -2.33 0.90; O 153: 0.49 2.05 -1.64; In 15: 2.38 1.42 -0.71; O 130: 2.49 -0.39 -1.72; O 100: -2.10 0.86 1.51; O 115: 0.45 0.44 2.87; O 112: 2.93 0.54 1.17; O 131: -2.62 0.82 -1.33; O 166: -2.39 -2.21 0.85; O 108: -0.23 3.18 1.26; O 79: -1.62 -2.01 -2.27; Ga 50: -2.32 -0.33 -2.73; Ga 49: 2.20 1.04 2.80; In 5: -0.98 2.09 3.08; In 12: 0.66 1.57 -3.73; O 159: -1.03 0.30 -3.86", "atoms": [{"line": "O 1s of atom 130", "is": "the most changed O within 4 Å", "neighbours_(and_how_many_O_each_metal_has)": "Ga at 1.88 Å (4 O), In at 2.06 Å (4 O), In at 2.08 Å (5 O)", "from_the_defect_Å": 2.71, "in_the_perfect_film": "Ga at 1.84 Å (4 O), In at 2.07 Å (6 O), In at 2.08 Å (5 O)", "moved_from_there_Å": 0.19, "initial-state_shift_in_r²SCAN_eV": 0.14, "of_which_the_change_from_the_perfect_film_eV": 0.45, "shift_with_the_hole_eV": {"r²SCAN": 0.25, "LAK": 0.24, "HSE06": 0.26}}, {"line": "In 3d of atom 13", "is": "the nearest metal to an H on metal", "neighbours": "O at 2.09, 2.14, 2.17, 2.20 and 2.36 Å; H at 1.95 Å; nearest metal Ga at 3.06 Å", "from_the_defect_Å": 1.95, "in_the_perfect_film": "O at 2.11, 2.12, 2.17, 2.21, 2.21 and 2.34 Å; nearest metal Ga at 3.05 Å", "moved_from_there_Å": 0.08, "initial-state_shift_in_r²SCAN_eV": 0.36, "of_which_the_change_from_the_perfect_film_eV": 0.3, "shift_with_the_hole_eV": {"r²SCAN": 0.22, "LAK": 0.22, "HSE06": 0.23}}], "other_atoms_within_4_Å": {"columns": "the atom (and its neighbours), its distance from the defect in Å, its initial-state shift in r²SCAN, and the change in that from the perfect film, in eV", "rows": ["In 9 (5 O and 1 H, was 6 O) 1.97 0.03 0.31", "In 24 (4 O, was 5 O) 2.53 0.41 0.39", "O 133 (In3Ga) 2.56 0.46 0.37", "O 153 (In4) 2.56 -0.04 0.23", "In 15 (5 O, was 6 O) 2.56 0.23 0.09", "O 100 (In4) 2.72 0.39 -0.02", "O 115 (In2Ga2) 2.93 0.46 0.05", "O 112 (InGa2) 2.95 0.42 0.29", "O 131 (In2Ga) 3.06 -0.17 0.03", "O 166 (In2Ga) 3.37 0.05 0.07", "O 108 (In3Ga) 3.43 -0.18 0.03", "O 79 (In2Ga) 3.44 -0.06 0.04", "Ga 50 (4 O) 3.60 -0.33 -0.01", "Ga 49 (4 O) 3.62 0.32 0.10", "In 5 (6 O) 3.85 -0.29 -0.01", "In 12 (5 O, was 6 O) 3.95 0.00 0.06", "O 159 (In2Ga) 3.99 -0.53 0.01"]}, "initial-state_shifts_in_r²SCAN_of_the_cell's_107_O": {"mean_change_from_the_perfect_film_of_the_11_within_4_Å_eV": 0.14, "greatest_eV": {"here": 0.82, "at_the_same_sites_in_the_perfect_film": 0.8}, "number_over_+0.8_eV": {"here": 1, "at_the_same_sites_in_the_perfect_film": 0}}, "rough_addition_to_the_shifts_beside_the_defect_if_it_were_alone,_with_no_background_or_free_carriers,_as_a_point_charge_in_the_film's_calculated_static_permittivity_eV": 0.17, "mean_seconds_for_one_hole_on_16_vCPUs,_with_the_last_two_starting_from_r²SCAN's_orbitals": {"the start in PBEsol": 237, "r²SCAN": 426, "LAK": 586, "HSE06": 2417}, "run_times": ["r²SCAN ground state, with core levels and field gradients, in VASP, 2 runs (180 atoms): 545 to 686 s each on 16 vCPUs (AMD EPYC, Intel Xeon).", "single points with a core hole in r²SCAN, then LAK, then HSE06, in VASP, 2 runs (180 atoms): 2,555 to 4,777 s each on 16 vCPUs (AMD EPYC, Intel Xeon).", "LAK ground state, with core levels and field gradients, in VASP (180 atoms): 791 s on 16 vCPUs (AMD EPYC).", "HSE06 ground state, with core levels and field gradients, in VASP (180 atoms): 3,119 s on 16 vCPUs (AMD EPYC)."]}